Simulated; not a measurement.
{"material": "Sm on 6H-SiC(0001)", "family": "contacts to silicon carbide", "design": {"semiconductor": "6H-SiC", "face": "(0001)", "contact": "Sm"}, "name": "Sm on 6H-SiC(0001)", "semiconductor": "6H-SiC", "semiconductor_face": "(0001)", "contact": "Sm", "contact_structure": "double hcp", "contact_space_group": "P6_3/mmc", "spin": "none, so any magnetic order is left out", "terminating_element": null, "segregated_element": null, "method": "Periodic cells of alternating semiconductor and contact, each with two interfaces and its own orientation of the contact, which takes the strain. The learned potential PET-MAD chose each cell's endings and arrangement. Our DFT code then relaxed all but the semiconductor's middle in r²SCAN (PAW, 480 eV). A barrier joins r²SCAN's Fermi level to the bulk's HSE06 band edges through the electrostatic potential in that middle, with spin–orbit coupling in the valence edge. It is the named face's, and the interface energy is the mean of that face's and the opposite one's. The interface energy is against the bulk semiconductor and the strained contact, whose strain energy is the learned potential's, at the chemical potentials given, which are in the middle of any range that is left free, and against the pure element for any added atoms. That with no reservoir has each cell at the potentials that favour it least, of those that the two crystals allow. A relaxation has settled once its forces are under 0.12 eV/Å and the next step promises under 0.03 eV, or once they are under 0.35 eV/Å and two steps have gained under 0.03 eV.", "check_against_measurements": {"summary": "This method failed its comparison with measurements on such contacts. Against 8 published barriers of cleanly laid or reacted contacts on bare 6H-SiC, it was 0.39 eV off (root mean square), and 0.18 eV too high on average. Seven more, on oxygen-covered 3C-SiC, were 0.71 eV too low. Over all 15, the difference between two contacts was 0.51 eV off, which is worse than the 0.41 eV of predicting none, and had the right sign in only 12 of 23 pairs that differ by 0.2 eV or more. Most compounds, and interface energies, are unchecked. The calculated gaps are 0.11 to 0.14 eV under the measured ones in Hara's thesis (Kyoto University). So these values are this method's, and aren't known to be a real contact's.", "properties": {}}, "known_limit": "Where our DFT code holds a lanthanide's 4f shell in the core, it uses pslibrary's PAW files with an added f projector. That projector was set by agreement with VASP, so a repeat in VASP isn't wholly independent.", "notes": ["with one cell, the barrier is that of the arrangement found, and another search could give a different one", "on this polar face the barrier is rough, as the potential's slope in the semiconductor's middle is followed in a straight line to the face", "the 4f electrons of Sm are held in the core, as for a trivalent atom", "every interface is clean and at 0 K; the search lets the outer 3 to 4 Å of each crystal mix, which for a reactive metal can take up most or all of the contact, as that may be only 11 Å thick", "the search is short and can miss the lowest arrangement, and the barriers have no image lowering or band bending", "the k-mesh is shifted to leave out the zone's centre, so states at a band's very edge aren't sampled; a negative barrier means that the Fermi level lies in the band, and its size is rough", "VASP supplied the band edges' small steps from the k-mesh to the true extrema, and the spin–orbit shift", "the learned potential was given Y in place of Sm", "the search could add or remove outer atoms, so the element that meets the contact needn't be the one that usually ends this face"], "electron_barrier_eV": 0.74, "hole_barrier_eV": 2.16, "hse06_band_gap_eV": 2.91, "interface_energy_J_per_m2": 1.14, "interface_energy_with_no_reservoir_J_per_m2": 1.14, "values_are": "means over the cells", "cells_without_a_result": 0, "barrier_standard_error_eV": 0.27, "barrier_standard_error_is": "from the 0.27 eV by which such a contact's cells usually scatter", "chemical_potentials_against_the_elements_eV": {"Si": -0.36, "C": -0.36, "Sm": 0.0}, "cells": [{"contact_face": "(0001)", "contact_strains_percent": [-2.7, -2.7], "area_angstrom2": 32.8, "formula": "C32Si32Sm21", "electron_barrier_eV": 0.74, "hole_barrier_eV": 2.16, "interface_energy_J_per_m2": 1.14, "rough_electron_barrier_at_the_opposite_face_eV": 1.6, "depth_of_the_deepest_atom_whose_bonding_differs_from_the_bulks_angstrom": 5.1, "k_mesh": [6, 6, 1], "largest_force_eV_per_angstrom": 0.1, "relaxation_settled": true, "thickest_mixed_layer_angstrom": 0.0, "contact_atoms": 21, "contact_atoms_over_3.6_angstrom_from_the_semiconductors": 15, "structure_from_the_learned_potential": {"lattice_angstrom": [[6.153, 0.0, 0.0], [-3.077, 5.329, 0.0], [1.516, 0.954, 40.543]], "species": ["Sm", "Sm", "Sm", "Sm", "Sm", "Sm", "C", "C", "C", "C", "Si", "Si", "Si", "Si", "C", "C", "C", "C", "Si", "Si", "Si", "Si", "C", "C", "C", "C", "Si", "Si", "Si", "Si", "C", "C", "C", "C", "Si", "Si", "Si", "Si", "C", "C", "C", "C", "Si", "Si", "Si", "Si", "C", "C", "C", "C", "Si", "Si", "Si", "Si", "C", "C", "C", "C", "Si", "Si", "Si", "Si", "Si", "C", "C", "C", "Si", "Si", "Si", "C", "Sm", "Sm", "Sm", "Sm", "Sm", "Sm", "Sm", "Sm", "Sm", "Sm", "Sm", "Sm", "Sm", "Sm", "Sm"], "cartesian_positions_angstrom": [[2.013, 1.745, -15.399], [5.047, 0.046, -15.403], [-1.018, 3.598, -15.393], [3.037, 3.572, -12.648], [-0.028, 1.787, -12.49], [-0.022, 5.338, -12.198], [1.526, 0.891, -10.447], [0.003, 3.542, -10.448], [4.622, 0.894, -10.448], [3.076, 3.553, -10.331], [-1.556, 4.427, -9.777], [3.074, 1.797, -9.778], [1.555, 4.432, -9.776], [0.0, 1.774, -9.73], [3.075, 1.766, -7.873], [-1.531, 4.444, -7.872], [1.529, 4.445, -7.872], [-0.002, 1.776, -7.852], [4.608, 2.667, -7.239], [3.076, 5.322, -7.24], [1.542, 2.667, -7.239], [3.075, -0.001, -7.236], [-0.001, -0.002, -5.346], [4.612, 2.665, -5.345], [3.075, -0.0, -5.342], [1.538, 2.665, -5.345], [1.537, 4.441, -4.721], [3.076, 1.776, -4.721], [-1.539, 4.441, -4.721], [-0.001, 1.776, -4.723], [1.538, 4.441, -2.831], [3.077, 1.776, -2.831], [-1.538, 4.441, -2.831], [0.0, 1.776, -2.831], [0.0, 3.553, -2.204], [1.538, 0.888, -2.204], [3.077, 3.553, -2.204], [4.615, 0.888, -2.204], [0.0, 3.553, -0.317], [1.538, 0.888, -0.317], [3.077, 3.553, -0.317], [4.615, 0.888, -0.317], [0.0, 0.0, 0.314], [4.615, 2.664, 0.314], [3.077, 0.0, 0.314], [1.538, 2.664, 0.314], [0.0, 0.0, 2.206], [4.615, 2.664, 2.206], [3.077, 0.0, 2.206], [1.538, 2.664, 2.206], [0.0, 3.553, 2.831], [1.538, 0.888, 2.831], [3.077, 3.553, 2.831], [4.615, 0.888, 2.831], [0.029, 3.537, 4.761], [1.511, 0.841, 4.689], [3.105, 3.601, 4.69], [4.583, 0.906, 4.8], [1.568, 4.444, 5.373], [2.992, 1.825, 5.256], [-1.495, 4.418, 5.402], [0.012, 1.75, 5.373], [2.061, 2.361, 7.281], [1.75, 4.286, 7.28], [0.24, 1.67, 7.283], [-1.39, 4.359, 7.378], [-2.937, 5.247, 7.999], [-1.179, 2.607, 8.152], [0.233, 5.055, 8.152], [3.339, 1.628, 8.464], [1.37, 2.794, 10.022], [-1.559, 4.476, 10.582], [4.52, 0.971, 10.602], [0.491, 1.012, 13.376], [3.458, 2.742, 13.392], [0.471, 4.458, 13.388], [4.552, 0.963, 16.319], [1.472, 2.738, 16.342], [-1.603, 4.518, 16.319], [0.445, 4.524, 19.272], [0.452, 0.963, 19.274], [3.533, 2.75, 19.272], [4.551, 0.969, 22.204], [1.475, 2.747, 22.211], [-1.601, 4.522, 22.238]]}, "structure_relaxed_in_r2scan": {"lattice_angstrom": [[6.153, 0.0, 0.0], [-3.077, 5.329, 0.0], [1.494, 0.944, 40.805]], "species": ["Sm", "Sm", "Sm", "Sm", "Sm", "Sm", "C", "C", "C", "C", "Si", "Si", "Si", "Si", "C", "C", "C", "C", "Si", "Si", "Si", "Si", "C", "C", "C", "C", "Si", "Si", "Si", "Si", "C", "C", "C", "C", "Si", "Si", "Si", "Si", "C", "C", "C", "C", "Si", "Si", "Si", "Si", "C", "C", "C", "C", "Si", "Si", "Si", "Si", "C", "C", "C", "C", "Si", "Si", "Si", "Si", "Si", "C", "C", "C", "Si", "Si", "Si", "C", "Sm", "Sm", "Sm", "Sm", "Sm", "Sm", "Sm", "Sm", "Sm", "Sm", "Sm", "Sm", "Sm", "Sm", "Sm"], "cartesian_positions_angstrom": [[2.025, 1.721, -15.555], [5.04, 0.042, -15.542], [-0.99, 3.598, -15.534], [3.064, 3.556, -12.7], [-0.004, 1.777, -12.544], [-0.006, 5.332, -12.206], [1.52, 0.899, -10.436], [-0.003, 3.536, -10.437], [4.628, 0.897, -10.437], [3.074, 3.553, -10.331], [-1.562, 4.43, -9.772], [3.074, 1.801, -9.772], [1.556, 4.43, -9.772], [-0.003, 1.778, -9.727], [3.075, 1.769, -7.868], [-1.533, 4.446, -7.868], [1.529, 4.445, -7.868], [-0.002, 1.777, -7.854], [4.609, 2.668, -7.24], [3.075, 5.325, -7.24], [1.54, 2.667, -7.24], [3.075, 0.001, -7.235], [-0.001, -0.001, -5.344], [4.613, 2.666, -5.344], [3.075, 0.0, -5.339], [1.538, 2.665, -5.343], [1.537, 4.442, -4.721], [3.076, 1.776, -4.721], [-1.539, 4.442, -4.721], [-0.001, 1.777, -4.723], [1.538, 4.441, -2.831], [3.077, 1.776, -2.831], [-1.538, 4.441, -2.831], [0.0, 1.776, -2.831], [0.0, 3.553, -2.204], [1.538, 0.888, -2.204], [3.077, 3.553, -2.204], [4.615, 0.888, -2.204], [0.0, 3.553, -0.317], [1.538, 0.888, -0.317], [3.077, 3.553, -0.317], [4.615, 0.888, -0.317], [0.0, 0.0, 0.314], [4.615, 2.664, 0.314], [3.077, 0.0, 0.314], [1.538, 2.664, 0.314], [0.0, 0.0, 2.206], [4.615, 2.664, 2.206], [3.077, 0.0, 2.206], [1.538, 2.664, 2.206], [0.0, 3.553, 2.831], [1.538, 0.888, 2.831], [3.077, 3.553, 2.831], [4.615, 0.888, 2.831], [0.034, 3.535, 4.748], [1.516, 0.843, 4.685], [3.108, 3.599, 4.686], [4.591, 0.905, 4.788], [1.571, 4.445, 5.373], [3.001, 1.823, 5.25], [-1.491, 4.419, 5.393], [0.016, 1.751, 5.374], [2.063, 2.369, 7.28], [1.735, 4.296, 7.272], [0.231, 1.689, 7.277], [-1.387, 4.366, 7.344], [-2.941, 5.255, 7.996], [-1.18, 2.632, 8.174], [0.222, 5.055, 8.18], [3.331, 1.646, 8.476], [1.377, 2.783, 9.999], [-1.556, 4.481, 10.645], [4.551, 0.963, 10.654], [0.478, 1.019, 13.428], [3.374, 2.744, 13.426], [0.437, 4.41, 13.504], [4.527, 0.965, 16.371], [1.456, 2.729, 16.437], [-1.639, 4.51, 16.355], [0.411, 4.516, 19.352], [0.446, 0.924, 19.342], [3.54, 2.753, 19.362], [4.546, 0.958, 22.277], [1.462, 2.739, 22.287], [-1.6, 4.524, 22.393]]}}], "run_times": ["structure search with the learned potential PET-MAD (85 atoms): 453 s on 16 vCPUs (AMD EPYC).", "r²SCAN relaxation in our DFT code (85 atoms): 98 s on 16 vCPUs (AMD EPYC).", "r²SCAN single point in our DFT code (85 atoms): 222 s on 16 vCPUs (AMD EPYC)."]}